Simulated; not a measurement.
{"fragment": "HN(CH3)2", "formula": "C2H7N", "face": "η₂-CuAl(001)", "about": "Part of a network of reactions for the thermal atomic layer deposition of CuAl on itself. The slab was cut from the crystal at rev-vdW-DF2's lattice (a = 12.064, b = 4.085, c = 6.914 Å), and is 11.3 Å thick, with its lowest 70% of atoms held and Al and Cu outermost. That cell is monoclinic, with β = 124.9°. In rev-vdW-DF2 it had the lowest surface energy of 43 endings of 6 low-index faces that aren't polar, each in its smallest cell, at chemical potentials midway between those of the film's equilibria with its two neighbouring solids. In rev-vdW-DF2's tests of this slab with Cl, CO and an adatom, a finer k-mesh than the energies' moved an energy of adsorption by up to 0.02 eV (1.6%), a wider cell (where the site was the same) by 0.01 eV (1.1%), and more held layers by 0.05 eV (3.6%), where the percentages are of those energies' mean size. The film is taken to be this form of the crystal, though it may grow in another, or be amorphous.", "method": "Plane-wave PAW DFT. rev-vdW-DF2 made the structures and vibrations, from starts that learned potentials proposed, and r²SCAN+rVV10, optB88-vdW and RPBE are single points on those structures. optB88-vdW is close kin to rev-vdW-DF2, so their agreement shows little, and RPBE has no dispersion, so it binds large fragments too weakly. A star marks what is adsorbed. Each fragment is alone in its cell on a clean face, where a film that grows is crowded and rough. Energies are electronic, with no zero-point energy unless they say so. The slab is Al60Cu55, with its lowest 80 atoms held, in a cell of 1.23 nm² by 27.5 Å, with a dipole correction. Its k-mesh is 2×2 shifted for structures and 3×3 shifted for energies, which are extrapolated from a Gaussian smearing of 0.2 eV. Each energy had a search for lower electronic states. rev-vdW-DF2's also tested for a magnet, and the other methods have spin only where it found one. Free molecules and solids were relaxed in rev-vdW-DF2 too, in cells and meshes of their own, and each method has one cutoff for them and the slab. Atoms count as bonded within 1.22 times the sum of their covalent radii plus 0.1 Å, and hollows of different stacking aren't told apart. Wavenumbers are with the slab held still, so by the reduced mass the stretch of a bond to one of its atoms is too low, by up to about half where that atom is much the lighter.", "search": "The learned potential PET-MAD relaxed 112 starts, which were made by docking it at random sites. It then tried 64 changes to the lowest. Another learned potential relaxed 144 more starts. DFT relaxed 5 of the proposed structures.", "known_errors": ["Against 9 binding energies of H, O and small molecules on Ru, Rh and Ir, derived from measurements, the mean absolute error was 0.33 eV (29% of the mean size) in rev-vdW-DF2, 0.49 (43%) in r²SCAN+rVV10, 0.33 (29%) in optB88-vdW and 0.29 (25%) in RPBE. In rev-vdW-DF2, all of them were too strong. RPBE's error is mostly that of NH₃ and two alkanes, which it binds too weakly or not at all. In rev-vdW-DF2, 7 differences between them of over 0.2 eV (0.61 on average) were 25% off, and 100% had the right sign. So rev-vdW-DF2 missed our pass mark (0.2 eV and 25%, with differences under 50% off and 85% right in sign). Trends between faces are barely tested. No measured case had a halogen, a precursor or a large ligand, or was on Mo or a compound.", "A random 75 early fragments were searched again, about three times as hard and from another seed. In rev-vdW-DF2 that found a state over 0.1 eV lower (3% of a mean formation energy) in 6 of them, by at most 0.8 eV. The larger ones among them had had about 50 to 65 starts on PET-MAD, where later ones have 112."], "adsorption_energy_eV": {"reaction": "HN(CH3)2(g) → HN(CH3)2*", "rev-vdW-DF2": -1.4, "r²SCAN+rVV10": -1.52, "optB88-vdW": -1.46, "RPBE": -0.68, "range": "0.84 eV, 66% of their mean size (0.12 eV without RPBE)", "signs": "agree"}, "formation_energy_eV": {"reaction": "2 CH4(g) + NH3(g) → HN(CH3)2* + 2 H2(g)", "rev-vdW-DF2": 0.49, "r²SCAN+rVV10": 0.59, "optB88-vdW": 0.42, "RPBE": 1.51, "range": "1.09 eV, 145% of their mean size (0.17 eV without RPBE)", "signs": "agree"}, "desorption": {"about": "Whole, by detailed balance with an ideal gas, assuming that every collision sticks with no barrier, on 15 sites a nm². It may react sooner. The adsorbate's atoms vibrate harmonically on a rigid slab, with imaginary modes and those under 50 cm⁻¹ raised to that, which understates the entropy of what is loosely bound.", "°C": [200, 300, 400], "rev-vdW-DF2_zero_point_change_on_adsorbing_eV": 0.07, "free_energy_of_adsorption_at_10_Pa_eV": {"rev-vdW-DF2": [-0.09, 0.16, 0.41], "r²SCAN+rVV10": [-0.22, 0.04, 0.29], "optB88-vdW": [-0.15, 0.1, 0.35], "RPBE": [0.63, 0.88, 1.13]}, "log10_rate_constant_per_s": {"rev-vdW-DF2": [3.1, 5.4, 7.1], "r²SCAN+rVV10": [1.8, 4.4, 6.2], "optB88-vdW": [2.5, 4.9, 6.6], "RPBE": [10.8, 11.8, 12.5], "range": [9.0, 7.4, 6.3], "range_without_RPBE": [1.3, 1.0, 0.9]}}, "in_rev-vdW-DF2": {"bonded": "N to 1 Al", "bonds_to_the_slab_Å": {"N5–Al(s)": [2.08]}, "own_bonds_Å": {"C1–N5": 1.48, "N5–C7": 1.48}, "bader_charge_e": -0.12, "bader_charges_e": {"C1": 0.29, "N5": -1.17, "C7": 0.29}, "work_function_eV": {"clean": 4.09, "with_it": 3.35}, "largest_move_of_a_slab_atom_Å": 0.33, "wavenumbers_cm-1": "58 78 85 184 210 218 231 374 430 874 998 1008 1037 1094 1194 1231 1383 1396 1414 1422 1439 1443 1446 2931 2934 3008 3009 3028 3030 3191", "poses_and_their_eV_above_it_on_the_structures_mesh": [["N to 1 Al", 0.0], ["N to 1 Al", 0.05]], "structure_Å": "C1 0.00 0.00 2.83; H2 0.49 0.98 2.96; H3 -0.22 -0.44 3.81; H4 -0.93 0.15 2.27; N5 0.90 -0.89 2.05; H6 0.38 -1.76 1.84; C7 2.11 -1.24 2.83; H8 1.82 -1.65 3.81; H9 2.69 -1.98 2.27; H10 2.72 -0.34 2.96; Al(s) 1.29 -0.22 0.11"}, "run_times": ["a search for a fragment's poses with the learned potential PET-MAD (125 atoms): 518 s on 16 vCPUs (AMD EPYC).", "relaxations with a learned potential, and not DFT (125 atoms): 12 s on one shared H100.", "rev-vdW-DF2 relaxation of a slab, 6 runs (115 to 125 atoms): 99 to 756 s each on 16 vCPUs (AMD EPYC, Intel Xeon).", "rev-vdW-DF2 single point on a slab, with a search for lower electronic states, 3 runs (115 to 125 atoms): 61 to 714 s each on 16 vCPUs (Intel Xeon).", "r²SCAN+rVV10 single point on a slab, with a search for lower electronic states, 2 runs (115 to 125 atoms): 171 to 268 s each on 16 vCPUs (AMD EPYC).", "optB88-vdW single point on a slab, with a search for lower electronic states, 2 runs (115 to 125 atoms): 158 to 266 s each on 16 vCPUs (Intel Xeon).", "RPBE single point on a slab, with a search for lower electronic states, 2 runs (115 to 125 atoms): 43 to 57 s each on 16 vCPUs (AMD EPYC).", "rev-vdW-DF2 force constants of an adsorbate by finite differences in the DFT code, 2 runs (125 atoms): 959 to 1,428 s each on 16 vCPUs (Intel Xeon)."]}